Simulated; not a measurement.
{"formula": "ZrMnFe", "space_group": "Pm", "property": "plasma frequency and Fermi velocity", "method": {"name": "r²SCAN", "program": "The DFT code and BoltzTraP2 26.3.1", "known_error": "In our tests on 28 metals, its plasma frequencies missed the measured ones by 13% in the median and were mostly too high, most of all in the magnets Fe and FeSn, at 1.7 and 2.6 times the measured."}, "notes": ["BoltzTraP2 interpolated the bands from 887 irreducible k-points. The sums over the Fermi surface are at 300 K, without spin–orbit coupling. The plasma frequency is Drude's, unscreened. All electrons are taken to have one mean free path λ, which isn't calculated. Correlations that make electrons heavier are left out.", "These are the figures of the magnetic order that is given, and can change much with that order.", "The remaining notes are on the crystal's structure and ground state.", "r²SCAN puts the magnetic metals Cr, Fe and Co too low in energy beside many of their compounds, so one that has been made can seem unstable, most of all where that element is among its competing phases.", "r²SCAN can give a metal moments that are too large, or that the real one lacks, and can choose the wrong order.", "r²SCAN's large moments on Mn made several metals' volumes over 5% too large in our tests."], "caution": "The crystal's structure or ground state is in some doubt; see the notes after the results.", "values": {"plasma_frequency_eV": 1.71, "rms_fermi_velocity_1e5_m_per_s": 1.7, "resistivity_times_mean_free_path_1e-16_ohm_m2": 31.0, "lowest_plasma_frequency_eV": 1.59, "highest_plasma_frequency_eV": 1.85, "resistivity_times_mean_free_path_along_best_axis_1e-16_ohm_m2": 27.2, "resistivity_times_mean_free_path_along_worst_axis_1e-16_ohm_m2": 34.3, "spin_polarisation_of_current_percent": 28}, "structure": {"cell": {"a": 5.043, "b": 8.415, "c": 5.052, "beta": 119.55}, "sites": [["Zr", "2c", 0, 0.1904, 0], ["Zr", "2c", 0.3324, 0.3184, 0.6671], ["Mn", "1a", 0.043, 0, 0.5153], ["Mn", "1a", 0.525, 0, 0.5051], ["Mn", "2c", 0.6655, 0.2478, 0.3312], ["Fe", "1a", 0.5237, 0, 0.0003], ["Fe", "1b", 0.332, 0.5, 0.1663], ["Fe", "1b", 0.832, 0.5, 0.6659], ["Fe", "1b", 0.8331, 0.5, 0.1651]], "relaxed_in": "r²SCAN", "starting_structure": "a calculated one from the Alexandria database"}, "ground_state": {"method": "r²SCAN", "program": "dft", "energy_above_hull_meV_per_atom": 54, "magnetic_order": "ferrimagnetic"}, "notes_on_the_results": {"notes": ["The plasma frequency is 1.85 eV normal to the bc plane, 1.69 along b and 1.59 along c, with a root mean square of 1.71.", "The resistivity times λ is 27.2 × 10⁻¹⁶ Ω m² at 3° from the normal to the bc plane, 32.6 along b and 34.3 at 3° from c, with a harmonic mean of 31.0.", "The mean plasma frequency is 1.37 eV for the majority spin and 1.03 eV for the minority spin, which add in squares. In these sums the two spins have 0.33 and 0.27 states per eV and atom, with root-mean-square velocities of 1.83 and 1.52 × 10⁵ m/s. With one relaxation time, the current's spin polarisation is 28%, in favour of the majority spin.", "The remaining notes are on the crystal's structure and ground state.", "The crystal's relaxation began in space group Amm2 with 12 atoms in the primitive cell, and didn't keep that symmetry.", "Another structure of this formula, one from the Materials Project in space group Amm2, lies 12 meV per atom below the crystal.", "Against the structure on which the magnetic orders were first compared, the lowest one's relaxation strains the crystal by up to 1.4% and shifts atoms by up to 0.15 Å."]}, "run_times": {"this_property": ["r²SCAN single point with band energies, 6 runs (12 atoms, 512 k-points, spin-polarised): from 85 s (bands at 126 k-points) to 2.8 min (bands at 340 k-points) on 16 vCPUs, summing to 14 min.", "BoltzTraP2, band interpolation and Boltzmann transport, 3 runs (12 atoms): from 5 s (14 bands, 126 irreducible k-points) to 7 s (15 bands, 887 irreducible k-points) on 4 vCPUs (AMD EPYC), summing to 17 s.", "Together these used 3.6 vCPU-hours."]}}